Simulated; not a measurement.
{"formula": "Sc3PdN", "space_group": "Pm-3m", "property": "plasma frequency and Fermi velocity", "method": {"name": "r²SCAN", "program": "The DFT code and BoltzTraP2 26.3.1", "known_error": "In our tests on 28 metals, its plasma frequencies missed the measured ones by 13% in the median and were mostly too high, most of all in the magnets Fe and FeSn, at 1.7 and 2.6 times the measured."}, "notes": ["BoltzTraP2 interpolated the bands from 110 irreducible k-points. The sums over the Fermi surface are at 300 K, without spin–orbit coupling. The plasma frequency is Drude's, unscreened. All electrons are taken to have one mean free path λ, which isn't calculated. Correlations that make electrons heavier are left out.", "These are the figures of the magnetic order that is given, and can change much with that order."], "caution": "The crystal's structure or ground state is in some doubt; see the notes after the results.", "values": {"plasma_frequency_eV": 3.32, "rms_fermi_velocity_1e5_m_per_s": 2.97, "resistivity_times_mean_free_path_1e-16_ohm_m2": 15.0, "spin_polarisation_of_current_percent": -18}, "structure": {"cell": {"a": 4.373}, "sites": [["Sc", "3c", 0, 0.5, 0.5], ["Pd", "1a", 0, 0, 0], ["N", "1b", 0.5, 0.5, 0.5]], "relaxed_in": "r²SCAN", "starting_structure": "a calculated one from the Alexandria database"}, "ground_state": {"method": "r²SCAN", "program": "dft", "energy_above_hull_meV_per_atom": 86, "magnetic_order": "ferromagnetic"}, "notes_on_the_results": {"notes": ["The mean plasma frequency is 2.13 eV for the majority spin and 2.55 eV for the minority spin, which add in squares. In these sums the two spins have 0.50 and 0.30 states per eV and atom, with root-mean-square velocities of 2.42 and 3.70 × 10⁵ m/s. With one relaxation time, the current's spin polarisation is 18%, in favour of the minority spin.", "The remaining notes are on the crystal's structure and ground state.", "DFT often gives a metal weak moments that the real one lacks, so this one's may not be real."]}, "run_times": {"this_property": ["r²SCAN single point with band energies, 2 runs (5 atoms, 11×11×11 k-mesh, spin-polarised): 19 s (bands at 110 k-points) and 24 s (bands at 44 k-points) on 4 vCPUs (Intel Xeon).", "r²SCAN single point with band energies (5 atoms, 11×11×11 k-mesh, bands at 320 k-points, spin-polarised): 10 s on 16 vCPUs (Intel Xeon).", "BoltzTraP2, band interpolation and Boltzmann transport, 2 runs (5 atoms, 8 bands): 6 s (110 irreducible k-points) and 7 s (44 irreducible k-points) on 4 vCPUs (AMD EPYC).", "Together these used 6.4 vCPU-minutes."]}}